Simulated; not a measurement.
{"formula": "BaSrSi", "space_group": "Pnma", "property": "surface energy and band edges", "of": {"face": "(1 0 0)", "termination": "Ba, with Sr at 1.02 Å beneath it as cut"}, "method": {"name": "r²SCAN on a slab, with HSE06 for the band edges that are marked so", "program": "dft", "known_error": "In our tests on ten faces, ionisation energies were on average 0.4 eV off in HSE06 and 0.8 in r²SCAN, and up to 1.1 and 1.7 too low (MgO), and seven faces' affinities 0.3 and 0.4 eV off on average, and up to 0.9 and 1.2; the surface energy is untested."}, "notes": ["The slab is bare and stoichiometric. A learned potential (PET-OMat) chose its cut and starting positions, from which r²SCAN relaxed it, with its middle held. A reconstruction may have been missed."], "caution": "Some of these results are doubtful; see the notes after them.", "structure": {"cell": {"a": 8.598, "b": 5.25, "c": 9.614}, "sites": [["Ba", "4c", 0.0259, 0.25, 0.1754], ["Sr", "4c", 0.1447, 0.25, 0.579], ["Si", "4c", 0.2671, 0.25, 0.8971]], "relaxed_in": "r²SCAN", "starting_structure": "a calculated one from the Alexandria database", "slab": {"atoms": 36, "thickness_A": 25.8, "surface_cell": {"a": 5.25, "b": 9.61, "gamma": 90.0}}}, "values": {"surface_energy_J_per_m2": 0.54, "ionisation_energy_eV": 1.76, "electron_affinity_eV": 1.6, "ionisation_energy_hse06_eV": 1.88, "electron_affinity_hse06_eV": 1.54, "gap_at_face_eV": 0.16, "tensile_surface_stress_averaged_over_directions_N_per_m": 1.1, "outer_atoms_move_out_from_slab_middle_A": {"Ba": -0.28}}, "ground_state": {"method": "r²SCAN", "program": "dft", "energy_above_hull_meV_per_atom": 0, "magnetic_order": "none"}, "notes_on_the_results": {"notes": ["The ionisation energy lies outside the usual range, so it may be wrong.", "The cut breaks 7.9 Ba–Si (3.70 Å) and 4.0 Sr–Si (3.25 Å) bonds per nm², besides 11.9 Ba–Sr (3.82 to 4.09 Å), 4.0 Ba–Ba (4.30 Å) and 4.0 Sr–Sr (3.92 Å) contacts, for the two new faces together.", "The remaining notes are on the crystal's structure and ground state.", "Learned potentials relaxed some other structures of this formula and put them higher, and DFT didn't calculate them, so one may still be lower.", "In r²SCAN, a gap as narrow as this crystal's is often half the real one, or less."]}, "run_times": {"this_property": ["The learned potential PET-OMat, first guess at the structure, which DFT may not use (12 atoms): 9 s on 4 vCPUs (Intel Xeon).", "The learned potential PET-OMat, screening and relaxations of candidate slabs, 3 runs (at most 128 atoms): from 38 s (1 face) to 3.1 min (13 faces) on 16 vCPUs (Intel Xeon), summing to 4.5 min.", "r²SCAN relaxation in a fixed cell, 6 runs (cell with vacuum): from 11 s (24 atoms, 15 k-points, 5 steps) to 60 s (36 atoms, 10 k-points, 6 steps) on 16 vCPUs, summing to 3.0 min.", "r²SCAN single point, 6 runs (cell with vacuum): from 7 s (24 atoms, 18 k-points) to 63 s (36 atoms, 24 k-points) on 16 vCPUs, summing to 2.1 min.", "r²SCAN single point, 6 runs: from 15 s (12 atoms, 72 k-points) to 42 s (24 atoms, 8 k-points, cell with vacuum) on 4 vCPUs (Intel Xeon), summing to 2.9 min.", "r²SCAN single point with band energies, 3 runs (36 atoms, cell with vacuum): from 29 s to 1.7 min (both of those: 18 k-points, bands at 18 k-points) on 16 vCPUs, summing to 2.8 min.", "r²SCAN single point with band energies (12 atoms, 54 k-points, bands at 1 k-point): 14 s on 4 vCPUs (Intel Xeon).", "HSE06 single point with band energies (12 atoms, 54 k-points, bands at 1 k-point): 18 s on 32 vCPUs (Intel Xeon).", "HSE06 single point with band energies, 2 runs (12 atoms, 54 k-points, bands at 5 k-points): 26 to 34 s each on 32 vCPUs (AMD EPYC).", "HSE06 single point, 3 runs (24 atoms, 8 k-points, cell with vacuum): 41 to 87 s each on 16 vCPUs, summing to 2.9 min.", "Together these used 5.0 vCPU-hours.", "These runs were for 3 cuts of its faces together."]}}